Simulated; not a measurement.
{"property": "formation energy and charge levels of a defect in a 2D semiconductor or insulator", "host": "monolayer GeSe (puckered)", "formula": "GeSe", "defect": "a vacancy on a site of Ge beside a vacancy on a site of Se", "symbol": "v_Ge–v_Se", "series": ["Atoms on a site of Ge, beside a vacancy on a site of Se, in monolayer GeSe, with what is put in changing", "Monolayers with a vacancy on the site of a cation beside a vacancy on the site of an anion, with the host changing"], "method": "Plane-wave PAW DFT in our DFT code, on a free-standing monolayer that repeats only in its plane, with no symmetry and no vibrations. r²SCAN+rVV10 made 92 rough relaxations in a cell of 48 sites at one k-point, from different sites, remade bonds, random moves and net spins, and from the lowest neutral shapes among 120 relaxations in a learned potential. The search had no starts from the learned potential PET-MAD. In 3,051 other cases its starts gave a neutral form over 0.1 eV (4% of a typical gap) below the other first starts' in 1.0%, and such a form of another defect in 2.4%. That test covered only neutral states. r²SCAN+rVV10 relaxed the lowest few at each charge in the main cell of 100 sites at Γ, and HSE06, which has no dispersion here, relaxed the lowest few of those, and each charge's shape at the next. r²SCAN+rVV10 also tried HSE06's lowest. rev-vdW-DF2 relaxed only r²SCAN+rVV10's lowest, or failing that HSE06's. Each of these three functionals has its own lattice, which is held. Forces were brought under 0.025 eV/Å. The charges from −2 to +2 were tried. The screened hybrid is a single point on HSE06's structure. It is r²SCAN with a share of exact exchange that follows the sheet's calculated screening, from 8% at short range to 100% at long range. Spin–orbit coupling is only in the values that name it, which are single points with any moment along the normal. Each listed charge's lowest state in the main cell was tested by our DFT code's search for lower electronic states. A charged cell is corrected to a lone defect by our own form of the dielectric-slab correction (after Komsa and others, Phys. Rev. X 4, 031044), with r²SCAN+rVV10's static polarisabilities and the far atoms' potentials.", "lab_check_and_known_error": "This kind missed its lab check for levels, sites and ionisation energies, and passed it for the type of doping. The levels were measured by tunnelling in Mo and W dichalcogenides on substrates, while these sheets are free, and are themselves uncertain by 0.1 to 0.35 eV. With spin–orbit shifts added, HSE06's one-electron levels missed 21 measured depths by 0.30 eV on average (14% of the gap, against a mark of 10%), mostly by being shallower, and ordered 87% of clearly different pairs rightly. Its charge transition levels missed 12 by 0.29 eV (15%), the screened hybrid's by 0.27 (14%), and both ordered only 55% rightly. HSE06 had the measured type of doping in 24 of 26 cases, and the site, shape or spin in 10 of 14, some of them measured on thicker crystals, and two hosts' ionisation energies missed by 3% on average. Before doubtful measurements were set aside those were 25 of 29, 10 of 15 and, for three hosts, 6%. No formation energy was checked against a measurement. In r²SCAN+rVV10, and mostly in Mo and W dichalcogenides, a cell about twice as large moved formation energies and levels by 0.02 eV on average (under 1% of the mean energy or gap), though a shallow carrier's can move by 0.2. In that functional VASP repeated 49 formation energies to 0.02 eV on average (0.7% of their mean size), and 99 levels to under 0.01 eV (0.3% of the gap). In 59 cases from across this kind, a search with three times the starts found an HSE06 state that was over 0.1 eV lower (4% of a typical gap) at 10 of 195 charges, by up to 0.85 eV, though at none in a Mo or W dichalcogenide.", "definitions": "A defect counts as named while its guests stay near their sites and no other atom leaves its own by most of a bond. Other defects of the same atoms, such as swaps, weren't searched in full. Charge transition levels are thermodynamic, between the lowest shapes and spins found at each charge, and include the weakly screened energy of charging a sheet in vacuum. Of the band gaps, only the screened hybrid's and G₀W₀'s have that energy too, so a level just beyond another method's edge (a negative depth) can be inside a free sheet's gap. The screened hybrid's depths can be a few tenths of an eV too large, as its gap is mostly wider than G₀W₀'s and lacks spin–orbit coupling. A substrate or a dielectric would narrow the gap, and make donors and acceptors shallower. A carrier spreads over the cell if its mean weight on the outer half of the atoms is over 60% of that on all. A charge that is only such a carrier isn't counted, and a method that doesn't hold a charge has no value for its levels. A defect that is positive at mid-gap acts as a donor, and one that is negative as an acceptor, while a neutral one may still be a deep trap. There two charges are given where a level lies within 0.1 eV, and a neutral defect's spread carrier counts as given up. The screening length is 2π times the in-plane polarisability. One-electron levels are Kohn–Sham eigenvalues above that method's valence band, aligned by the far atoms with no charge correction. They're among the ten bands on either side of the last filled one, less those that spread over the cell. Without spin or spin–orbit coupling each holds two electrons. HSE06's solid reservoirs have r²SCAN+rVV10's cells, which are scaled to its own minimum unless they hold layers, chains or molecules. In a limit that is rich in one of the host's elements, the monolayer sets the other's, and no further compound is considered. A method in which the monolayer is unstable against its elements has no such limits. Heights count from the bent sheet, and nearest atoms are in Å from the defect's middle, with z along the normal. Moments are Hirshfeld's. A small v is a vacancy.", "notes": ["In HSE06 and r²SCAN+rVV10 neutral v_Ge–v_Se is metastable, since the same atoms are lower as another defect, which is described at the end. No barrier between them was calculated, and no other neutral value is of that form.", "v_Ge–v_Se(+2) is counted, in r²SCAN+rVV10 and the runs that start from it, with another shape. There: One Ge lies 0.85 Å inwards and 1.06 Å sideways from a site of Se, with 2 Se at 2.50 Å and 2 Ge at 2.54 and 2.67 Å. One Ge lies 0.95 Å inwards and 0.73 Å sideways from a site of Ge, with 4 Se at 2.30, 2.45 and 2.47 (×2) Å. A site of Ge is empty, and around it Se–Se is 3.56 Å, against 3.77 Å in the perfect sheet. A site of Ge is empty, and around it Se–Se is 3.98 Å, against 3.78 Å in the perfect sheet. The sheet bends by 0.4 Å across the cell.", "v_Ge–v_Se(+2) bends or strains the whole cell, so its energy depends on the cell's size.", "v_Ge–v_Se(+2) fits the model of its charge poorly, so its correction is less sure.", "v_Ge–v_Se(+2) ended with another shape in rev-vdW-DF2 than it started with.", "v_Ge–v_Se(0) ended with another shape in rev-vdW-DF2 than it started with.", "v_Ge–v_Se(-2) fits the model of its charge poorly, so its correction is less sure."], "host_values": {"lattice_constants_Å": {"HSE06": [3.798, 4.605], "r²SCAN+rVV10": [3.765, 4.633], "rev-vdW-DF2": [3.96, 4.285]}, "bonds_in_HSE06_Å": {"Ge–Se": [2.52, 2.57]}, "band_gap_eV": {"HSE06": 1.91, "screened hybrid": 2.65, "r²SCAN+rVV10": 1.61, "rev-vdW-DF2": 1.19, "r²SCAN+rVV10 with spin–orbit coupling": 1.57, "G₀W₀ from r²SCAN, on HSE06's structure": 2.65}, "valence_band_from_the_vacuum_eV": {"HSE06": -5.12, "screened hybrid": -5.51, "r²SCAN+rVV10": -4.99, "rev-vdW-DF2": -4.71, "r²SCAN+rVV10 with spin–orbit coupling": -4.97}, "static_screening_length_in_r²SCAN+rVV10_Å": 46.0, "carriers_trapped_by_the_perfect_sheet": {"about": "In the same cells and methods, the sheet with no defect was searched for a pair of holes or of electrons that traps itself, from joined atoms and broken bonds, and in HSE06 for a single carrier, from a few distortions. A positive depth means that they are lower trapped than in the band, and a negative one that the state is metastable. No barrier to trapping was calculated, and none of this was checked against a measurement.", "states": [{"carriers": "an electron", "structure_in_HSE06": "No bond is made or broken. The largest moment is 0.23 μB, on Ge.", "transition": "(0/-1)", "below_the_conduction_band_eV": {"HSE06": -0.34, "screened hybrid": 0.04}}, {"carriers": "two electrons", "structure_in_HSE06": "Of the host's atoms, these have drawn together: Ge–Ge from 3.94 to 2.61 Å, Ge–Se from 3.45 to 2.61 Å and Ge–Se from 3.45 to 2.74 Å. Of the host's atoms, these have drawn apart: Ge–Se from 2.57 to 3.12 Å, Ge–Se from 2.57 to 3.16 Å and Ge–Se from 2.57 to 3.47 Å. The sheet bends by 0.3 Å across the cell.", "transition": "(0/-2)", "below_the_conduction_band_eV": {"HSE06": -0.17, "screened hybrid": 0.22, "r²SCAN+rVV10": -0.33}}]}, "formation_energy_eV_per_formula_unit": {"HSE06": -0.36, "r²SCAN+rVV10": -0.17, "rev-vdW-DF2": -0.29}}, "formation_energy_when_neutral_eV": {"caution": "Some of these results are doubtful; see the notes after them.", "from diamond-structure Ge and solid Se (P3_121)": {"HSE06": 1.94, "r²SCAN+rVV10": 1.86, "rev-vdW-DF2": 1.75}, "Ge-rich": {"HSE06": 1.58, "r²SCAN+rVV10": 1.69, "rev-vdW-DF2": 1.45}, "Se-rich": {"HSE06": 1.58, "r²SCAN+rVV10": 1.69, "rev-vdW-DF2": 1.45}, "notes_on_the_results": {"caution": ["At the charge 0 the same atoms were 0.4 eV lower as another defect, in HSE06, which isn't counted."]}}, "energy_to_part_it_into_its_two_neutral_defects_eV": {"HSE06": 0.78, "r²SCAN+rVV10": 0.88, "rev-vdW-DF2": 1.23}, "charge_with_the_Fermi_level_at_mid_gap": {"HSE06": "0 or -1", "screened hybrid": "-1", "r²SCAN+rVV10": "0 or -1", "rev-vdW-DF2": "0"}, "charges_stable_within_the_gap": {"HSE06": [0, -1, -2], "screened hybrid": [1, 0, -1, -2]}, "charge_transition_levels": [{"transition": "(+2/+1)", "caution": "Some of these results are doubtful; see the notes after them.", "from_the_vacuum_eV": {"HSE06": -5.47, "screened hybrid": -5.67, "r²SCAN+rVV10": -5.75, "r²SCAN+rVV10 with spin–orbit coupling": -5.75}, "above_the_valence_band_eV": {"HSE06": -0.35, "screened hybrid": -0.15, "r²SCAN+rVV10": -0.76, "r²SCAN+rVV10 with spin–orbit coupling": -0.78}, "below_the_conduction_band_eV": {"HSE06": 2.26, "screened hybrid": 2.81, "r²SCAN+rVV10": 2.37, "r²SCAN+rVV10 with spin–orbit coupling": 2.35}, "notes_on_the_results": {"caution": ["At the charge +2, r²SCAN+rVV10 has another shape or spin than HSE06, and rev-vdW-DF2 starts from that."]}}, {"transition": "(+1/0)", "caution": "Some of these results are doubtful; see the notes after them.", "from_the_vacuum_eV": {"HSE06": -5.3, "screened hybrid": -5.35, "r²SCAN+rVV10": -5.28, "r²SCAN+rVV10 with spin–orbit coupling": -5.27}, "above_the_valence_band_eV": {"HSE06": -0.19, "screened hybrid": 0.16, "r²SCAN+rVV10": -0.29, "r²SCAN+rVV10 with spin–orbit coupling": -0.3}, "below_the_conduction_band_eV": {"HSE06": 2.1, "screened hybrid": 2.49, "r²SCAN+rVV10": 1.9, "r²SCAN+rVV10 with spin–orbit coupling": 1.87}, "notes_on_the_results": {"caution": ["At the charge 0 the same atoms were 0.4 eV lower as another defect, in HSE06, which isn't counted."]}}, {"transition": "(0/-1)", "caution": "Some of these results are doubtful; see the notes after them.", "from_the_vacuum_eV": {"HSE06": -4.2, "screened hybrid": -4.33, "r²SCAN+rVV10": -4.24, "rev-vdW-DF2": -4.0, "r²SCAN+rVV10 with spin–orbit coupling": -4.24}, "above_the_valence_band_eV": {"HSE06": 0.92, "screened hybrid": 1.19, "r²SCAN+rVV10": 0.75, "rev-vdW-DF2": 0.71, "r²SCAN+rVV10 with spin–orbit coupling": 0.73}, "below_the_conduction_band_eV": {"HSE06": 0.99, "screened hybrid": 1.47, "r²SCAN+rVV10": 0.86, "rev-vdW-DF2": 0.48, "r²SCAN+rVV10 with spin–orbit coupling": 0.84}, "notes_on_the_results": {"caution": ["At the charge 0 the same atoms were 0.4 eV lower as another defect, in HSE06, which isn't counted."]}}, {"transition": "(-1/-2)", "from_the_vacuum_eV": {"HSE06": -3.56, "screened hybrid": -3.57, "r²SCAN+rVV10": -3.55, "rev-vdW-DF2": -3.45, "r²SCAN+rVV10 with spin–orbit coupling": -3.55}, "above_the_valence_band_eV": {"HSE06": 1.56, "screened hybrid": 1.94, "r²SCAN+rVV10": 1.44, "rev-vdW-DF2": 1.26, "r²SCAN+rVV10 with spin–orbit coupling": 1.42}, "below_the_conduction_band_eV": {"HSE06": 0.35, "screened hybrid": 0.71, "r²SCAN+rVV10": 0.17, "rev-vdW-DF2": -0.07, "r²SCAN+rVV10 with spin–orbit coupling": 0.15}}], "agreement_of_the_methods": "HSE06, r²SCAN+rVV10 and rev-vdW-DF2 agree on the sign of the formation energy from the elements, and span 0.19 eV, or 10% of the largest. HSE06, screened hybrid, r²SCAN+rVV10 and rev-vdW-DF2 disagree on its charge at mid-gap, though a level lies close to there. From the vacuum, the 3 functionals' (+2/+1) levels span 0.28 eV, or 15% of HSE06's gap. From the vacuum, the 3 functionals' (+1/0) levels span 0.07 eV, or 4% of HSE06's gap. From the vacuum, the 4 functionals' (0/-1) levels span 0.33 eV, or 17% of HSE06's gap. From the vacuum, the 4 functionals' (-1/-2) levels span 0.12 eV, or 6% of HSE06's gap.", "states": [{"charge": 2, "method": "HSE06", "net_spin_μB": 0, "structure": "One Se lies 0.98 Å inwards and 0.76 Å sideways from a site of Se, with 3 Ge at 2.58, 2.69 and 2.77 Å. One Se lies 0.36 Å outwards and 1.04 Å sideways from a site of Se, with 3 Ge at 2.41, 2.62 and 2.68 Å. A site of Ge is empty. A site of Se is empty, and around it Ge–Ge is 4.61 Å, against 3.94 Å in the perfect sheet. Around a taken site of Se, Ge–Ge has closed from 3.80 to 3.10 Å. Of the host's atoms, these have drawn together: Ge–Se from 3.45 to 2.75 Å. The sheet bends by 0.3 Å across the cell.", "Bader_charges_e": ["Se -0.76", "Se -0.60"], "one_electron_levels_in_the_gap_eV": {"HSE06": ["1.38: empty, 58% on Se, 42% on Ge", "1.80: empty, 70% on Ge, 30% on Se"], "r²SCAN+rVV10 with spin–orbit coupling": ["0.58 (×2): empty", "0.98 (×2): empty", "1.44 (×2): empty"]}, "charge_correction_eV": 2.2, "nearest_atoms": ["Se -0.35 0.64 -0.30", "Se 2.44 -1.80 1.28", "Ge 1.43 2.45 -1.19", "Ge -1.66 2.72 -1.10", "Ge 3.55 -3.77 0.44", "Ge 1.86 -1.41 -1.24", "Ge 3.81 0.50 1.25", "Ge -1.69 -1.21 -1.87", "Ge -4.06 1.27 1.21", "Se -3.59 -2.72 -0.97", "Ge -0.20 -3.65 0.99", "Se 1.74 3.44 1.10", "Ge -3.71 -3.76 1.37", "Se -1.92 3.64 1.25", "Se 5.80 -1.00 0.96", "Se 1.76 -5.33 0.85", "Se 3.65 1.12 -1.18", "Se 3.82 -3.13 -1.82", "Se -3.84 1.41 -1.27", "Se -5.76 -0.61 1.25", "Se -0.05 -3.10 -1.48"], "next_states_found": [{"higher_by_eV": {"HSE06": 0.03}, "net_spin_μB": 0, "structure": "One Ge lies 0.83 Å inwards and 1.06 Å sideways from a site of Se, with 2 Se at 2.49 and 2.51 Å and 2 Ge at 2.53 and 2.72 Å. One Ge lies 0.95 Å inwards and 0.76 Å sideways from a site of Ge, with 4 Se at 2.30, 2.42 and 2.46 (×2) Å. One Se lies 1.07 Å sideways from a site of Se, with 3 Ge at 2.45, 2.62 and 2.76 Å. A site of Ge is empty, and around it Se–Se is 3.56 Å, against 3.80 Å in the perfect sheet. A site of Ge is empty, and around it Se–Se is 3.99 Å, against 3.79 Å in the perfect sheet. The sheet bends by 0.4 Å across the cell."}]}, {"charge": 1, "method": "HSE06", "net_spin_μB": 1, "structure": "One Ge lies 1.36 Å inwards and 0.63 Å sideways from a site of Ge, with 2 Se at 2.45 and 2.49 Å and 2 Ge at 2.57 and 2.69 Å. A site of Ge is empty, and around it Se–Se is 4.18 Å, against 3.79 Å in the perfect sheet. A site of Se is empty. Of the host's atoms, these have drawn together: Ge–Se from 3.45 to 2.76 Å. The sheet bends by 0.4 Å across the cell.", "largest_moments_μB": ["Ge 0.15", "Se 0.14", "Ge 0.14", "Se 0.14"], "Bader_charges_e": ["Ge +0.57"], "one_electron_levels_in_the_gap_eV": {"HSE06": ["1.27: up, empty, 61% on Ge, 39% on Se", "1.85: up, empty, 65% on Ge, 35% on Se", "0.47: down, empty, 56% on Se, 44% on Ge", "1.35: down, empty, 60% on Ge, 40% on Se", "1.86: down, empty, 66% on Ge, 34% on Se"], "r²SCAN+rVV10 with spin–orbit coupling": ["0.12: empty", "0.78: empty", "0.87: empty", "1.51 (×2): empty"]}, "charge_correction_eV": 0.53, "nearest_atoms": ["Ge -0.91 -0.91 0.01", "Se 1.25 -1.89 -0.61", "Ge -1.98 1.37 0.95", "Se -2.20 -2.31 -1.59", "Se 3.44 0.03 1.94", "Ge -2.08 -3.04 0.83", "Se 1.72 2.04 -1.29", "Ge 3.17 -0.13 -0.40", "Se -0.28 4.38 1.18", "Se -2.12 2.17 -1.39", "Se -4.04 -0.10 0.99", "Se 3.45 4.47 1.23", "Ge 1.47 -3.01 1.69", "Ge -4.22 -0.60 -1.48", "Ge -0.12 3.76 -1.24", "Ge 5.35 1.64 1.70", "Ge 3.48 3.81 -1.23"], "next_states_found": [{"higher_by_eV": {"HSE06": 0.04}, "net_spin_μB": 1, "structure": "One Ge lies 1.20 Å inwards and 0.59 Å sideways from a site of Ge, with 2 Se at 2.43 and 2.48 Å and 2 Ge at 2.62 and 2.70 Å. A site of Ge is empty, and around it Se–Se is 3.88 Å, against 3.79 Å in the perfect sheet. A site of Se is empty. The sheet bends by 0.4 Å across the cell."}, {"higher_by_eV": {"HSE06": 0.07}, "net_spin_μB": 1, "structure": "A site of Ge is empty, and around it Se–Se is 4.43 Å, against 3.79 Å in the perfect sheet. A site of Se is empty, and around it Ge–Ge is 2.76 Å, against 3.94 Å in the perfect sheet. The two sites are 2.58 Å apart. Of the host's atoms, these have drawn together: Ge–Ge from 3.94 to 2.76 Å and Ge–Se from 3.45 to 2.57 Å. The sheet bends by 0.6 Å across the cell."}]}, {"charge": 0, "method": "HSE06", "net_spin_μB": 0, "structure": "One Ge lies 1.20 Å inwards and 0.56 Å sideways from a site of Ge, with 2 Se at 2.42 and 2.48 Å and 2 Ge at 2.64 and 2.70 Å. A site of Ge is empty, and around it Se–Se is 4.18 Å, against 3.79 Å in the perfect sheet. A site of Se is empty. The sheet bends by 0.4 Å across the cell.", "Bader_charges_e": ["Ge +0.59"], "one_electron_levels_in_the_gap_eV": {"HSE06": ["1.21: empty, 63% on Ge, 37% on Se", "1.85: empty, 66% on Ge, 34% on Se"], "r²SCAN+rVV10 with spin–orbit coupling": ["0.73 (×2): empty", "1.54 (×2): empty"]}, "nearest_atoms": ["Ge -0.84 -0.92 -0.21", "Se 1.21 -2.04 -0.83", "Ge -1.90 1.37 0.77", "Se -2.26 -2.35 -1.66", "Se 1.48 2.10 -1.20", "Ge -2.11 -3.00 0.81", "Se 3.46 -0.24 1.64", "Ge 3.27 -0.32 -0.78", "Se 3.39 4.43 1.14", "Se -2.18 2.18 -1.54", "Ge 1.44 -2.95 1.54", "Se -0.37 4.44 1.02", "Se -4.00 -0.09 0.90", "Ge -4.23 -0.62 -1.56", "Ge 5.28 1.47 1.51", "Ge 3.34 3.72 -1.33"], "next_states_found": [{"higher_by_eV": {"HSE06": 0.02}, "net_spin_μB": 0, "structure": "A site of Ge is empty, and around it Se–Se is 4.32 Å, against 3.79 Å in the perfect sheet. A site of Se is empty, and around it Ge–Ge is 2.74 Å, against 3.94 Å in the perfect sheet. The two sites are 2.58 Å apart. Of the host's atoms, these have drawn together: Ge–Ge from 3.94 to 2.74 Å and Ge–Se from 3.45 to 2.58 Å. The sheet bends by 0.3 Å across the cell."}, {"higher_by_eV": {"HSE06": 0.45}, "net_spin_μB": 2, "structure": "A site of Ge is empty, and around it Se–Se is 4.25 Å, against 3.79 Å in the perfect sheet. A site of Se is empty, and around it Ge–Ge is 2.73 Å, against 3.94 Å in the perfect sheet. The two sites are 2.58 Å apart. Of the host's atoms, these have drawn together: Ge–Ge from 3.94 to 2.73 Å. The sheet bends by 0.3 Å across the cell."}]}, {"charge": -1, "method": "HSE06", "net_spin_μB": 1, "structure": "A site of Ge is empty, and around it Se–Se is 4.10 Å, against 3.79 Å in the perfect sheet. A site of Se is empty, and around it Ge–Ge is 2.72 Å, against 3.94 Å in the perfect sheet. The two sites are 2.58 Å apart. Of the host's atoms, these have drawn together: Ge–Ge from 3.94 to 2.72 Å. The sheet bends by 0.3 Å across the cell.", "largest_moments_μB": ["Ge 0.45", "Ge 0.26"], "one_electron_levels_in_the_gap_eV": {"HSE06": ["1.13: down, empty, 77% on Ge, 23% on Se"], "r²SCAN+rVV10 with spin–orbit coupling": ["0.12: filled", "0.81: empty"]}, "charge_correction_eV": 0.59, "nearest_atoms": ["Ge -2.28 0.31 0.51", "Ge -1.18 -1.42 -1.27", "Se 0.89 1.27 -1.27", "Se 2.90 -1.07 1.42", "Ge 0.80 -3.66 1.38", "Se 2.80 3.60 1.06", "Se -0.97 3.61 0.94", "Ge -2.84 -3.71 1.01", "Se 0.76 -2.94 -1.03", "Ge 2.74 -1.22 -1.02", "Se -4.56 -0.86 0.80", "Ge 4.72 0.66 1.36", "Ge 2.75 2.91 -1.41"], "next_states_found": [{"higher_by_eV": {"HSE06": 0.03}, "net_spin_μB": 1, "structure": "One Ge lies 1.41 Å inwards and 0.51 Å sideways from a site of Ge, with 2 Se at 2.46 and 2.49 Å and 2 Ge at 2.71 and 2.80 Å. A site of Ge is empty, and around it Se–Se is 4.17 Å, against 3.79 Å in the perfect sheet. A site of Se is empty. The sheet bends by 0.3 Å across the cell."}]}, {"charge": -2, "method": "HSE06", "net_spin_μB": 0, "structure": "One Ge lies 1.46 Å inwards and 0.55 Å sideways from a site of Ge, with 2 Se at 2.47 and 2.51 Å and 2 Ge at 2.60 and 2.62 Å. A site of Ge is empty, and around it Se–Se is 4.21 Å, against 3.79 Å in the perfect sheet. A site of Se is empty. Of the host's atoms, these have drawn apart: Ge–Se from 2.57 to 3.10 Å. The sheet bends by 0.4 Å across the cell.", "Bader_charges_e": ["Ge +0.26"], "one_electron_levels_in_the_gap_eV": {"HSE06": ["0.37: filled, 53% on Ge, 47% on Se"], "r²SCAN+rVV10 with spin–orbit coupling": ["0.41 (×2): filled"]}, "charge_correction_eV": 2.33, "nearest_atoms": ["Ge -0.76 -1.02 0.33", "Ge -1.77 1.36 0.76", "Se 1.25 -1.97 -0.76", "Se -2.32 -2.50 -0.97", "Se 1.52 2.19 -1.24", "Ge -2.10 -2.87 1.56", "Se 3.50 -0.10 1.69", "Ge 1.41 -2.83 1.59", "Ge 3.28 -0.28 -0.72", "Se -2.19 2.23 -1.53", "Se 3.40 4.52 1.09", "Se -0.37 4.53 0.97", "Se -3.98 0.04 1.09", "Ge -4.17 -0.80 -1.26", "Ge 5.34 1.57 1.53", "Se -0.35 -4.68 1.41", "Ge 3.39 3.78 -1.37"], "next_states_found": [{"higher_by_eV": {"HSE06": 0.12}, "net_spin_μB": 0, "structure": "One Ge lies 0.52 Å inwards and 1.09 Å sideways from a site of Ge, with 2 Se at 2.56 and 2.63 Å and 1 Ge at 2.71 Å. A site of Ge is empty, and around it Se–Se is 4.07 Å, against 3.79 Å in the perfect sheet. A site of Se is empty. The sheet bends by 0.3 Å across the cell."}]}], "lowest_neutral_shapes_of_the_search": [{"method": "r²SCAN+rVV10, roughly, in the small cell", "above_the_lowest_eV": 0.0, "net_spin_μB": 0, "structure": "One Ge lies 1.30 Å inwards and 0.61 Å sideways from a site of Ge, with 2 Se at 2.42 and 2.47 Å and 2 Ge at 2.62 and 2.69 Å. A site of Ge is empty, and around it Se–Se is 4.18 Å, against 3.78 Å in the perfect sheet. A site of Se is empty. The sheet bends by 0.3 Å across the cell."}, {"method": "r²SCAN+rVV10, roughly, in the small cell", "above_the_lowest_eV": 0.06, "net_spin_μB": 0, "structure": "A site of Ge is empty, and around it Se–Se is 3.93 Å, against 3.78 Å in the perfect sheet. A site of Se is empty, and around it Ge–Ge is 4.49 Å, against 3.95 Å in the perfect sheet. The two sites are 2.55 Å apart."}, {"method": "r²SCAN+rVV10, roughly, in the small cell", "above_the_lowest_eV": 0.07, "net_spin_μB": 0, "structure": "A site of Ge is empty, and around it Se–Se is 4.29 Å, against 3.78 Å in the perfect sheet. A site of Se is empty, and around it Ge–Ge is 2.71 Å, against 3.95 Å in the perfect sheet. The two sites are 2.55 Å apart. Of the host's atoms, these have drawn together: Ge–Ge from 3.95 to 2.71 Å and Ge–Se from 3.46 to 2.60 Å. The sheet bends by 0.3 Å across the cell."}, {"method": "r²SCAN+rVV10, roughly, in the small cell", "above_the_lowest_eV": 0.14, "net_spin_μB": 0, "structure": "A site of Ge is empty, and around it Se–Se is 4.12 Å, against 3.78 Å in the perfect sheet. A site of Se is empty, and around it Ge–Ge is 3.67 Å, against 3.95 Å in the perfect sheet. The two sites are 2.55 Å apart. The sheet bends by 0.2 Å across the cell."}], "the_same_neutral_atoms_as_another_defect": {"lower_by_eV": {"HSE06": 0.42, "r²SCAN+rVV10": 0.27}, "method": "HSE06", "net_spin_μB": 0, "structure": "One Ge lies 0.71 Å inwards and 1.23 Å sideways from a site of Ge, with 3 Se at 2.54, 2.56 and 2.58 Å. A site of Ge is empty, and around it Se–Se is 3.76 Å, against 3.80 Å in the perfect sheet. A site of Se is empty. The sheet bends by 0.2 Å across the cell."}, "run_times": ["r²SCAN+rVV10 single point in our DFT code (48 atoms): 20 s on 4 vCPUs (AMD EPYC).", "r²SCAN+rVV10 rough relaxations of the search, up to eight in turn, in our DFT code, 19 runs (46 atoms): 82 to 1,610 s each on 4 vCPUs (AMD EPYC 9755).", "relaxations with a learned potential, and not DFT (46 atoms): 8 s on one shared H100.", "r²SCAN+rVV10 single point in our DFT code, 7 runs (98 to 100 atoms): 39 to 202 s each on 16 vCPUs (AMD EPYC, AMD EPYC 9755).", "r²SCAN+rVV10 relaxation in our DFT code, 18 runs (98 atoms): 161 to 677 s each on 16 vCPUs (AMD EPYC 9755, Intel Xeon 6975P-C).", "HSE06 single point in our DFT code (100 atoms): 10 s on one H200.", "HSE06 relaxation in our DFT code, 23 runs (98 atoms): 12 to 28 s each on one H100.", "r²SCAN+rVV10 search for a lower electronic state in our DFT code, 10 runs (98 atoms): 271 to 400 s each on 16 vCPUs (AMD EPYC 9755).", "HSE06 search for a lower electronic state in our DFT code, 10 runs (98 atoms): 30 to 56 s each on one H100.", "screened hybrid single point in our DFT code (100 atoms): 30 s on one H200.", "screened hybrid single point with a search for a lower electronic state in our DFT code, 5 runs (98 atoms): 46 to 99 s each on one H100.", "rev-vdW-DF2 single point in our DFT code (100 atoms): 35 s on 16 vCPUs (AMD EPYC).", "rev-vdW-DF2 relaxation with a search for a lower electronic state in our DFT code, 5 runs (98 atoms): 252 to 545 s each on 16 vCPUs (AMD EPYC 9755).", "r²SCAN+rVV10 spin–orbit single point in our DFT code (100 atoms): 13 s on one H200.", "r²SCAN+rVV10 spin–orbit single point with a search for a lower electronic state in our DFT code, 5 runs (98 atoms): 13 to 37 s each on one H100."]}